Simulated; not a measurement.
{"formula": "Ga4SnS7", "space_group": "Pc", "property": "an insulator's gap by self-consistent GW, the same whatever the starting functional", "method": {"name": "QSGW, starting from the crystal as relaxed in r²SCAN", "program": "VASP 6.6.1; our DFT code", "as_run": ["QSGW, by VASP on top of our DFT code's G₀W₀, on the structure that r²SCAN relaxed in our DFT code, without spin–orbit coupling or phonons. Starting from HSE06, the levels and orbitals are iterated in both G and the screening."], "by_quantity": ["band gap, least direct gap: QSGW"], "in_general": "Quasiparticle self-consistent GW iterates the levels and orbitals until they reproduce themselves, so it doesn't depend on the starting functional. Its screening lacks the attraction between electrons and holes and is too weak, so its gaps were 0.55 eV wider than measured ones on average over 154 crystals (Großmann and colleagues, 2025). Spin–orbit coupling and phonons, which both narrow gaps, are left out. Our DFT code calculates the first step and VASP the further cycles. Our own scripts extrapolate the first step in plane waves and k-points, add the cycles' change, corrected for their coarse mesh, and interpolate onto denser bands."}, "notes": ["QSGW, by VASP on top of our DFT code's G₀W₀, on the structure that r²SCAN relaxed in our DFT code, without spin–orbit coupling or phonons. Starting from HSE06, the levels and orbitals are iterated in both G and the screening."], "structure": {"cell": {"a": 7.31, "b": 6.42, "c": 12.515, "beta": 106.36}, "sites": [["Ga", "2a", 0, 0.0605, 0], ["Ga", "2a", 0.2491, 0.4251, 0.508], ["Ga", "2a", 0.3703, 0.2469, 0.2424], ["Ga", "2a", 0.5044, 0.0726, 0.0022], ["Sn", "2a", 0.8489, 0.3677, 0.1984], ["S", "2a", 0.0916, 0.0642, 0.1915], ["S", "2a", 0.2163, 0.2435, 0.9294], ["S", "2a", 0.3629, 0.4198, 0.6924], ["S", "2a", 0.4771, 0.2628, 0.4367], ["S", "2a", 0.6029, 0.0608, 0.1935], ["S", "2a", 0.7325, 0.2586, 0.9565], ["S", "2a", 0.9626, 0.2702, 0.4358]], "relaxed_in": "r²SCAN", "starting_structure": "a measured one from the Crystallography Open Database"}, "values": {"band_gap_by_QSGW_in_eV": 4.22, "least_direct_gap_by_QSGW_in_eV": 4.43}, "notes_on_the_results": {"notes": ["Band gap by QSGW: 4.22 eV, indirect, from the zone-boundary point k = (0.5, 0, 0) to Γ. The least direct gap is 4.43 eV, at Γ. Here k is in the reciprocal axes of the conventional cell.", "Between the two edge states HSE06 gives a gap of 3.25 eV, one step of GW from it gives 3.97 and QSGW gives 4.22.", "Spin–orbit coupling changes r²SCAN's gap by under 0.02 eV, which isn't included."], "on_the_method": {"caveats": ["The numerical error is about ±0.17 eV, its largest part from the cycles' k-mesh."], "uncertainty_of_the_calculation": {"band gap": "0.17 eV"}}}, "run_times": {"this_calculation": ["Our DFT code, G₀W₀@HSE06 quasiparticle energies with their ground state (24 atoms, 4 k-points, 1,388 bands, 100 eV screening cutoff): 40 s on 16 vCPUs (AMD EPYC).", "Our DFT code, G₀W₀@HSE06 quasiparticle energies with their ground state (24 atoms, 12 k-points, 1,388 bands, 100 eV screening cutoff): 97 s on 60 vCPUs (AMD EPYC).", "Our DFT code, G₀W₀@r²SCAN quasiparticle energies with their ground state, 2 runs (24 atoms, 2 k-points): 30 s (1,388 bands, 100 eV screening cutoff) and 73 s (1,525 bands, 105 eV screening cutoff) on 4 vCPUs (AMD EPYC).", "Our DFT code, G₀W₀@r²SCAN quasiparticle energies with their ground state (24 atoms, 2 k-points, 2,860 bands, 165 eV screening cutoff): 53 s on 16 vCPUs (AMD EPYC).", "Our DFT code, G₀W₀@r²SCAN quasiparticle energies with their ground state (24 atoms, 2 k-points, 5,512 bands, 260 eV screening cutoff): 77 s on 60 vCPUs (AMD EPYC).", "Our DFT code, r²SCAN single point with band energies (24 atoms, 24 k-points, bands at 4 k-points): 16 s on 4 vCPUs (AMD EPYC).", "Our DFT code, r²SCAN+SOC single point with band energies (24 atoms, 24 k-points, with a search for the band edges over many further k-points): 36 s on 16 vCPUs (AMD EPYC)."]}}